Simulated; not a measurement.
{"formula": "Sr2GeP2", "space_group": "P2_1/c", "property": "spin–orbit splittings at the band edges", "method": {"name": "r²SCAN with spin–orbit coupling", "program": "dft", "known_error": "In our tests on 11 semiconductors with no atom heavier than tellurium, r²SCAN's split-off energies were typically 5% under the measured ones (in Carrier and Wei, arXiv:cond-mat/0403409), while its gaps are usually too narrow, and its spin splittings have had only one test against measurement (Sakano et al., arXiv:1205.3005)."}, "notes": ["The bands, and so the gap, were made self-consistent with spin–orbit coupling, with no atom moved.", "The crystal has an inversion, which with time reversal keeps every level twofold, so no band's spins are split.", "Coordinates of k are in the reciprocal axes of the conventional cell."], "caution": "The crystal's structure or ground state is in some doubt; see the notes after the results.", "structure": {"cell": {"a": 8.212, "b": 9.046, "c": 7.192, "beta": 105.63}, "sites": [["Sr", "4e", 0.0047, 0.1377, 0.2576], ["Sr", "4e", 0.474, 0.6636, 0.1002], ["Ge", "4e", 0.354, 0.036, 0.9777], ["P", "4e", 0.2309, 0.605, 0.6665], ["P", "4e", 0.2437, 0.1067, 0.6647]], "relaxed_in": "r²SCAN+rVV10", "starting_structure": "a guess, made by putting other elements into another crystal's structure, and relaxing or resizing it with learned potentials"}, "values": {"r²SCAN_gap_without_the_coupling_eV": 0.77, "r²SCAN_gap_with_the_coupling_eV": 0.76, "valence_top_at": "near k = (0, 0.46, 0)", "conduction_bottom_at": "near k = (0.15, 0, 0.4)", "valence_spin_splitting_meV": 0, "valence_spin_splitting_coefficient_α_eV_Å": 0, "conduction_spin_splitting_meV": 0, "conduction_spin_splitting_coefficient_α_eV_Å": 0}, "ground_state": {"method": "r²SCAN+rVV10", "program": "dft", "energy_above_hull_meV_per_atom": 20, "magnetic_order": "none"}, "notes_on_the_results": {"notes": ["Without the coupling, neither edge is a threefold level that lies clear of the other bands, so no split-off energy is given.", "The remaining notes are on the crystal's structure and ground state.", "At its size, the gap in r²SCAN+rVV10 is typically 20 to 40% too narrow, by our tests, and can be under half the real one."]}, "run_times": {"this_property": ["r²SCAN single point (20 atoms, 24 k-points): 17 s on 4 vCPUs (AMD EPYC).", "r²SCAN single point (20 atoms, 72 k-points): 9 s on 16 vCPUs (AMD EPYC).", "r²SCAN single point with band energies, 3 runs (20 atoms, 48 k-points): from 12 s (bands at 10 k-points) to 29 s (bands at 97 k-points) on 16 vCPUs (AMD EPYC), summing to 59 s.", "r²SCAN+SOC single point with band energies (20 atoms, 36 k-points, with a search for the band edges over many further k-points): 34 s on 16 vCPUs (AMD EPYC).", "Together these used 28 vCPU-minutes."]}}